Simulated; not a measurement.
{"formula": "IrAsP", "space_group": "P2_1/c", "property": "orbital make-up of the electronic states", "method": {"name": "r²SCAN, with Löwdin's projections of the states", "program": "our DFT code", "known_error": "In our tests on 61 crystals, our DFT code and VASP agreed within 0.05 eV on a centre and 1 point on a share nine times in ten, but another choice of orbitals often changes a share by 10 to 60% of itself, and typically moves a centre by 0.1 eV, or by 0.3 for an early metal's d and 0.7 for a metal's p."}, "notes": ["Our DFT code projects the states on free atoms' orbitals, made orthogonal by Löwdin's method, and our own script averages over energy, so counts and shares are approximate.", "A shell's centre is the mean energy of the middle 80% of its filled states, over all its element's atoms, and its marks are the means around their 10% and 90% points. Its count includes its share of the bonds, so a formally empty shell has one too.", "Energies are from the valence-band top, and states are counted down to −12 eV, or −17 for As 4s, As 4p and P 3p. A shell may have gaps between its marks, so its centre is a mean and needn't be a level. Weight in a distant band can pull a mark far out, and the centre too.", "The shares of the highest filled and the lowest empty state are means over any states that are degenerate with them. Those within 0.3 eV can differ, since a flatter band nearby can outweigh that state.", "The rest of the states lies in shells that aren't named, such as most elements' outer s, or in no orbital, as between the atoms. Most metals' empty p shells aren't projected on, so their neighbours' counts and shares take in part of that weight.", "These states are calculated without spin–orbit coupling, which would split Ir 5d.", "The remaining notes are on the crystal's structure and ground state.", "The crystal lies 77 meV per atom above another structure of this formula, one from Alexandria in space group P2_1/c too but with its atoms arranged differently."], "caution": "The crystal's structure or ground state is in some doubt; see the notes after the results.", "structure": {"cell": {"a": 5.921, "b": 5.953, "c": 6.042, "beta": 112.52}, "sites": [["Ir", "4e", 0.2382, 0.0077, 0.2115], ["As", "4e", 0.1676, 0.6247, 0.31], ["P", "4e", 0.3464, 0.1236, 0.6225]], "relaxed_in": "r²SCAN", "starting_structure": "a calculated one from the Open Quantum Materials Database"}, "values": {"filled_shells": {"Ir 5d": {"electrons_per_atom": 7.8, "centre_eV": -3.55, "lower_mark_eV": -6.4, "upper_mark_eV": -1.6}, "As 4s": {"electrons_per_atom": 1.6, "centre_eV": -11.54, "lower_mark_eV": -13.7, "upper_mark_eV": -5.4}, "As 4p": {"electrons_per_atom": 3.3, "centre_eV": -4.16, "lower_mark_eV": -8.3, "upper_mark_eV": -1.1}, "P 3p": {"electrons_per_atom": 3.4, "centre_eV": -4.11, "lower_mark_eV": -8.0, "upper_mark_eV": -1.2}}, "shares_within_0.3_eV_of_the_valence_band_top_percent": {"As 4p": 32, "Ir 5d": 29, "P 3p": 28, "As 4s": 2, "the rest": 9}, "shares_within_0.3_eV_of_the_conduction_band_bottom_percent": {"Ir 5d": 43, "As 4p": 37, "P 3p": 12, "the rest": 7}, "shares_of_the_highest_filled_state_percent": {"As 4p": 35, "Ir 5d": 30, "P 3p": 24, "As 4s": 2, "the rest": 9}, "shares_of_the_lowest_empty_state_percent": {"Ir 5d": 43, "As 4p": 38, "P 3p": 12, "the rest": 7}}, "ground_state": {"method": "r²SCAN", "program": "our DFT code", "energy_above_hull_meV_per_atom": 77, "magnetic_order": "none"}, "notes_on_the_results": {"notes": ["The remaining notes are on the crystal's structure and ground state.", "In r²SCAN, a gap as narrow as this crystal's is often half the real one, or less."]}, "run_times": {"this_property": ["Our DFT code, r²SCAN single point with density of states (12 atoms, 180 k-points, 10×10×10 k-mesh for the density of states): 36 s on 16 vCPUs (Intel Xeon)."]}}